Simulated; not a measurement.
{"formula": "Ni6CuB2", "space_group": "Immm", "property": "plasma frequency and Fermi velocity", "method": {"name": "r²SCAN", "program": "The DFT code and BoltzTraP2 26.3.1", "known_error": "In our tests on 28 metals, its plasma frequencies missed the measured ones by 13% in the median and were mostly too high, most of all in the magnets Fe and FeSn, at 1.7 and 2.6 times the measured."}, "notes": ["BoltzTraP2 interpolated the bands from 1530 irreducible k-points. The sums over the Fermi surface are at 300 K, without spin–orbit coupling. The plasma frequency is Drude's, unscreened. All electrons are taken to have one mean free path λ, which isn't calculated. Correlations that make electrons heavier are left out."], "structure": {"cell": {"a": 6.615, "b": 6.824, "c": 7.503}, "sites": [["Ni", "8l", 0, 0.2104, 0.2431], ["Ni", "8m", 0.3046, 0, 0.3251], ["Ni", "8n", 0.2952, 0.1915, 0], ["Cu", "2a", 0, 0, 0], ["Cu", "2c", 0.5, 0.5, 0], ["B", "4g", 0, 0.3376, 0], ["B", "4j", 0.5, 0, 0.1223]], "relaxed_in": "r²SCAN", "starting_structure": "a calculated one from the Alexandria database"}, "values": {"plasma_frequency_eV": 3.0, "rms_fermi_velocity_1e5_m_per_s": 2.57, "resistivity_times_mean_free_path_1e-16_ohm_m2": 15.0, "lowest_plasma_frequency_eV": 2.54, "highest_plasma_frequency_eV": 3.49, "resistivity_times_mean_free_path_along_best_axis_1e-16_ohm_m2": 11.6, "resistivity_times_mean_free_path_along_worst_axis_1e-16_ohm_m2": 19.9}, "ground_state": {"method": "r²SCAN", "program": "dft", "energy_above_hull_meV_per_atom": 71, "magnetic_order": "none"}, "notes_on_the_results": {"notes": ["The plasma frequency is 3.49 eV along a, 2.88 along b and 2.54 along c, with a root mean square of 3.00. On their own k-mesh, these sums have 0.49 states per eV and atom at the Fermi level.", "The resistivity times λ is 11.6 × 10⁻¹⁶ Ω m² along a, 15.7 along b and 19.9 along c, with a harmonic mean of 15.0."]}, "run_times": {"this_property": ["r²SCAN single point with band energies, 9 runs (18 atoms, 256 k-points): from 7 s (bands at 77 k-points) to 77 s (bands at 510 k-points) on 16 vCPUs, summing to 6.3 min.", "BoltzTraP2, band interpolation and Boltzmann transport, 4 runs (18 atoms, 12 bands): from 5 s (77 irreducible k-points) to 19 s (1,530 irreducible k-points) on 4 vCPUs (AMD EPYC), summing to 40 s.", "Together these used 1.7 vCPU-hours."]}}